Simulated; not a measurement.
{"formula": "BaCaMn2O5", "space_group": "P4/mmm", "property": "dielectric response", "method": {"name": "r²SCAN+U (U = 1.7 eV on Mn) finite displacements for the vibrations and the Born charges, by forces and Berry phases, and HSE06 perturbation theory for the electronic permittivity, at 0 K, in its magnetic order", "program": "dft", "known_error": "In our tests of this method on magnetic insulators in which HSE06 gave a value, most of them with a U, the electronic permittivity was typically 5% from the measured one (12 crystals, whose mean errors reached 10%), and the static one typically 7% (15, many measured at room temperature, whose mean errors reached 21%)."}, "notes": ["Perturbation theory here doesn't take r²SCAN with spin, so the electronic permittivity is HSE06's, on the same structure.", "The indices and the reflectance, at normal incidence, hold well below the gap and above the vibrations, and the polarisability is by Clausius and Mossotti's relation. A single permittivity is a mean over directions, and the single index and the reflectance follow from the mean electronic permittivity. The principal indices are listed lowest first, and the birefringence is their spread.", "Tensors have x along a and y in the plane of a and b, and a Born tensor is that of the atom at its site's listed position, with a row for each direction of the field. An element's sites are numbered in the structure's order.", "The listed frequencies are harmonic, at Γ and transverse, with each degenerate set given once. Stability away from Γ wasn't calculated.", "The remaining notes are on the crystal's structure and ground state.", "In our tests on oxides, the gap in r²SCAN with a U missed measured ones by 0.5 eV on average, and was about as often too wide as too narrow.", "r²SCAN+U can choose the wrong magnetic order, or give one to a crystal that really has none."], "caution": "The crystal's structure or ground state is in some doubt; see the notes after the results.", "values": {"static_permittivity": 17.0, "electronic_permittivity": 4.95, "ionic_permittivity": 12.1, "refractive_index": 2.22, "principal_refractive_indices": [2.104, 2.282, 2.282], "birefringence": 0.179, "reflectance_below_the_gap": 0.144, "electronic_polarisability_Å3_per_formula_unit": 15.2, "static_permittivity_tensor": [[18.2, 0, 0], [0, 18.2, 0], [0, 0, 14.7]], "electronic_permittivity_tensor": [[5.21, 0, 0], [0, 5.21, 0], [0, 0, 4.42]], "born_charges_e": [{"site": "Ba", "mean": 2.71, "tensor": [[2.91, 0, 0], [0, 2.91, 0], [0, 0, 2.31]]}, {"site": "Ca", "mean": 2.52, "tensor": [[2.18, 0, 0], [0, 2.18, 0], [0, 0, 3.19]]}, {"site": "Mn", "mean": 3.76, "tensor": [[4.67, 0, 0], [0, 4.67, 0], [0, 0, 1.94]]}, {"site": "O1", "mean": -2.42, "tensor": [[-2.14, 0, 0], [0, -2.14, 0], [0, 0, -3.0]]}, {"site": "O2", "mean": -2.58, "tensor": [[-4.48, 0, 0], [0, -1.67, 0], [0, 0, -1.6]]}], "infrared_active_frequencies_cm-1": [122, 134, 235, 270, 301, 323, 344, 522, 530], "permittivity_that_each_adds": [0.97, 1.46, 0.35, 0.58, 0.65, 1.26, 4.62, 2.07, 0.14], "other_optical_frequencies_cm-1": [151, 198, 229, 297, 348, 435, 515], "highest_polar_longitudinal_frequency_cm-1": 743}, "structure": {"cell": {"a": 3.833, "c": 7.633}, "sites": [["Ba", "1a", 0, 0, 0], ["Ca", "1b", 0, 0, 0.5], ["Mn", "2h", 0.5, 0.5, 0.267], ["O", "1c", 0.5, 0.5, 0], ["O", "4i", 0, 0.5, 0.3009]], "relaxed_in": "r²SCAN+U (U = 1.7 eV on Mn)", "starting_structure": "a calculated one from the Alexandria database"}, "ground_state": {"method": "r²SCAN+U", "program": "dft", "energy_above_hull_meV_per_atom": 8, "magnetic_order": "antiferromagnetic"}, "notes_on_the_results": {"notes": ["Of the 12.1 that the ions add to the mean permittivity, 4.62 comes from the vibration at 344 cm⁻¹ (kinetic energy 72% O and 25% Mn), 2.07 from that at 522 cm⁻¹ (94% O) and 1.46 from that at 134 cm⁻¹ (59% Ba, 21% O and 19% Mn). The lowest vibration that adds 0.1 or more is at 122 cm⁻¹ (59% Ba, 16% Ca, 13% Mn and 12% O), and adds 0.97. The polar vibrations' mean frequency, weighted by what each adds and taken over inverse squares, is 231 cm⁻¹.", "The lowest optical vibration's kinetic energy is 59% Ba, 16% Ca, 13% Mn and 12% O, and the highest one's 92% O.", "The structure's symmetry forbids piezoelectricity.", "For comparison, the crystal was relaxed again and calculated wholly in PBEsol, with a U of 3.9 eV on Mn. Its volume there is 1.1% smaller. Its gap on the k-mesh is then 1.37 eV. That gives a mean electronic permittivity of 6.08 and a static one of 18.9, with the lowest vibration at 116 cm⁻¹. That relaxation, and any run in PBEsol with phonons or Berry phases, count in this record's times, but not in its values.", "The remaining notes are on the crystal's structure and ground state.", "In rougher runs, whose k-points may differ, another magnetic order lies only 2.9 meV per Mn above the one that is given, and has a gap in r²SCAN+U that is about 1.3 eV narrower."]}, "run_times": {"this_property": ["r²SCAN+U finite-difference Γ-point phonons with their ground state (18 atoms, 64 k-points, spin-polarised): 2.0 min on 16 vCPUs (Intel Xeon).", "r²SCAN+U single point with Berry-phase polarisation, 4 runs (18 atoms, 144 k-points, spin-polarised): 32 to 60 s each on 4 vCPUs (Intel Xeon), summing to 3.5 min.", "r²SCAN+U single point with Berry-phase polarisation, 9 runs (18 atoms, 144 k-points, spin-polarised): 25 to 53 s each on 16 vCPUs (Intel Xeon), summing to 6.0 min.", "HSE06 single point (18 atoms, 36 k-points, spin-polarised): 90 s on 16 vCPUs (AMD EPYC).", "HSE06 DFPT permittivity and Born charges with their ground state (18 atoms, 36 k-points, further k-points of its own for the field's response, spin-polarised): 7.9 min on 32 vCPUs (Intel Xeon).", "PBEsol+U single point, 5 runs (18 atoms, spin-polarised): from 7 s (36 k-points, light settings) to 14 s (245 k-points) on 4 vCPUs, summing to 47 s.", "PBEsol+U search for the lowest filling of the orbitals, 2 runs (18 atoms, 18 k-points, spin-polarised, light settings): 5 to 7 s each on 4 vCPUs (Intel Xeon).", "PBEsol+U relaxation (18 atoms, 36 k-points, spin-polarised, 6 steps): 16 s on 4 vCPUs (Intel Xeon).", "PBEsol+U single point with band energies (18 atoms, 245 k-points, bands at 39 k-points, spin-polarised): 11 s on 16 vCPUs (AMD EPYC).", "PBEsol+U single point with band energies (18 atoms, 245 k-points, bands at 3 k-points, spin-polarised): 19 s on 4 vCPUs (Intel Xeon).", "PBEsol+U DFPT Γ-point phonons, permittivity and Born charges with their ground state (18 atoms, 96 k-points, further k-points of its own for the field's response, spin-polarised): 1.9 min on 16 vCPUs (Intel Xeon).", "Together these used 7.7 vCPU-hours."]}}